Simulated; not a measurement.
{"formula": "NiTa2O6", "space_group": "P4_2/mnm", "property": "sound speeds, the Debye temperature, and rough estimates of the thermal conductivity", "method": {"name": "Christoffel's equation for sound, starting from the crystal as relaxed in r²SCAN+D3", "program": "dft", "run_in": "r²SCAN+D3", "by_quantity": ["Debye temperature, longitudinal speed of sound, transverse speed of sound: r²SCAN+D3, from the elastic constants"], "in_general": "The elastic constants, from strained cells in the ground state's own method, give the speeds and the Debye temperature. Cahill's model gives the conductivity of a glass, and Slack's formula a rough one for the crystal, with no scattering calculated and the anharmonicity guessed from Poisson's ratio. In our test on 51 measured crystals, with r²SCAN's elastic constants, Slack's was typically off by a factor of 2.6, either way. The ground state's own program gives the stresses. Our own scripts fit the elastic constants to them, and apply the published formulas."}, "values": {"longitudinal_sound_speed_of_a_polycrystal_in_km/s": 6.34, "shear_sound_speed_of_a_polycrystal_in_km/s": 3.34, "Debye_mean_of_the_sound_speeds_in_km/s": 3.65, "highest_sound_speed_in_any_direction_in_km/s": 7.09, "lowest_sound_speed_in_any_direction_in_km/s": 2.25, "acoustic_impedance_of_a_polycrystal_in_MRayl": 54.0, "Debye_temperature_from_the_elastic_constants_in_K": 486, "least_lattice_thermal_conductivity_at_300_K_by_Cahill's_model_in_W/(m_K)": 1.2, "lattice_thermal_conductivity_at_300_K_by_Slack's_formula_in_W/(m_K)": 6.6}, "structure": {"cell": {"a": 4.715, "c": 9.073}, "sites": [["Ni", "2a", 0, 0, 0], ["Ta", "4e", 0, 0, 0.3313], ["O", "4f", 0.3087, 0.3087, 0], ["O", "8j", 0.2974, 0.2974, 0.3266]], "relaxed_in": "r²SCAN+D3", "starting_structure": "a measured one from the Crystallography Open Database"}, "notes_on_the_results": {"notes": ["Sound, from the elastic constants by the DFT code's r²SCAN+D3: in a polycrystal 6.34 km/s lengthwise and 3.34 in shear, from a bulk modulus of 216 GPa, a shear modulus of 94.9 GPa and a density of 8.50 g/cm³. Its acoustic impedance is 54.0 MRayl.", "The three waves' speeds in km/s are 5.64, 4.84 and 3.29 along a; 6.92, 3.29 and 3.29 along c. Over all directions they range from 2.25 to 7.09.", "Debye temperature: 486 K, from a mean speed of 3.65 km/s, which is over the single crystal's directions and weights the slowest waves most.", "Cahill's model gives 1.20 W/(m K) at 300 K for the conductivity that its lattice would have as a glass, which is roughly the least that it could have.", "Slack's formula gives 6.6 W/(m K) at 300 K, for 18 atoms in the primitive cell and a Grüneisen parameter of 1.82, which is only guessed from Poisson's ratio, 0.31. No scattering of phonons was calculated."]}, "run_times": {"this_calculation": ["r²SCAN+D3 relaxation in a fixed cell for the elastic constants, 7 runs (36 atoms, 54 k-points, spin-polarised): from 67 s (3 steps) to 5.4 min (12 steps) on 16 vCPUs (AMD EPYC), summing to 24 min."]}}